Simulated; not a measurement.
{"film": "amorphous In–Ga–Zn oxide (In:Ga:Zn = 3:1:2)", "defect": "an oxygen vacancy", "method": "Plane-wave PAW DFT in VASP 6.6.1, with the potentials In_d, Ga_d_GW, Zn, O and H, at 450 eV, in a periodic amorphous cell of about 72 metal atoms, made self-consistent at the one k-point (¼, ¼, ¼). Each run begins with a rough one in PBEsol, which in a charged cell gives a BRMIX warning, as it starts from neutral atoms. Every run is a single point at a structure that r²SCAN relaxed in our DFT code, in a cell that a learned potential had quenched. A defect's structure is a minimum from a search about one site. It needn't be the lowest there, nor its charge the stable one. The cell has one defect for about 100 O, and a uniform background cancels any charge. Its O are matched to the perfect film's by the least movement, which also names any vacant site, and a distance from the defect is from the nearest of that site and its H. r²SCAN and LAK are meta-GGAs, and HSE06 is a screened hybrid. A hyperfine coupling, as ESR or ENDOR sees it, is between the cell's one unpaired electron and a nucleus, with the atoms at rest, scalar relativity and no spin–orbit coupling. It has an isotropic (Fermi contact) part and a dipolar one, and its principal values include both. The core's polarisation is included for O, and left out for the metals. The nuclear g-factors are 5.586 for ¹H, −0.758 for ¹⁷O, 1.231 for ¹¹⁵In, 1.344 for ⁶⁹Ga and 0.350 for ⁶⁷Zn, from PySCF's table. An atom's spin is that within its own sphere, so the atoms' spins add up to less than one, and H's small sphere holds only about 37% of a neutral H atom's. The spread is the share of the atoms over which the spin lies, by the participation ratio of their spins' sizes. The pattern's standard deviation is that in field of all the ESR lines together, resolved splittings included, from the couplings of all the cell's In, Ga and H, taken as those isotopes, over all directions, at a g of 2 and in a much greater field. It isn't one line's width, and where one nucleus gives most of it, ESR may see separate lines. In, Ga and Zn count as bonded to O within 2.65, 2.35 and 2.5 Å, and to H within 2.45, 2.2 and 2.25, and H to O within 1.3.", "film's_making": "The film is modelled by 7 cubic, periodic and stoichiometric cells of 168 atoms, with no surface and no hydrogen of their own. A learned potential cooled each from a melt, at 10 K/ps from 1,900 to 700 K, at no pressure. 1 more of this film's cells was dropped for beginning to crystallise. r²SCAN relaxed the cells to zero pressure, though a cube keeps a shear stress of about 1 GPa, and aged them: it put a vacancy (neutral, and +2) or a proton at each O, or a hydride beside each metal atom, relaxed, undid that and relaxed again, and kept any form that was over 0.04 eV lower with no O–O or metal–metal bond. A wider search can still find lower ones. A sputtered or ALD film isn't made so, and its structure may differ.", "known_errors": "Such a form is almost never the stable one, and many sites have none. Of about 2,100, 99% lay over the mean of the two neighbouring charges in HSE06, and a neutral H atom by 1.7 to 3.2 eV. In eight small radicals in r²SCAN, each element's largest principal values were on average within 3% of those of PySCF with all electrons. In another, whose spin lies in a p orbital of O, r²SCAN's isotropic part there was 50% too large, and HSE06's 4%. At a Zn with spin in its d shell, the core's term that is left out can exceed the isotropic coupling. In six defects' cells in r²SCAN, four k-points moved the largest isotropic coupling by at most 3%, though in three the gap closed, so a larger cell, which wasn't tried, might not hold the electron so. LAK's and HSE06's values are at r²SCAN's structure, and would differ at their own. No second code has repeated a film.", "lab_check": "Against the largest principal values at ten nuclei, of interstitial Zn in ZnSe, H in CaF₂, muonium in MgO and the radicals ZnH, GaO and InO, HSE06's median miss was 5%, with eight within 30%, which passes our bars of 15% and three quarters. r²SCAN's was 5%, and LAK's 6%. But the only Ga and In among them, in GaO and InO, were 46 and 68% too small in HSE06, 30 and 44% in r²SCAN, and 10 and 12% in LAK. We found no measured coupling of a vacancy, or in a film.", "series": "Hyperfine couplings: oxygen vacancies in amorphous In–Ga–Zn oxide (In:Ga:Zn = 3:1:2)", "cell": {"name": "cell 4, site 139", "atoms_with_no_defect": "In36 Ga12 Zn24 O96", "side_Å": 12.93, "film's_density_g/cm³": 6.19}, "charge": "+1", "metals_about_the_vacant_site_in_the_perfect_film": "InGaZn2", "atoms_within_4_Å_of_the_defect_or_described_below,_by_their_numbers_in_this_cell,_xyz_in_Å": "the vacant site: 0.00 0.00 0.00; Ga 42: 1.46 -0.08 -1.03; In 32: 0.93 -0.57 1.65; O 158: 0.91 1.68 -1.27; Zn 56: 0.19 2.42 0.97; O 140: 0.25 -2.42 1.06; O 118: 0.69 -1.06 -2.38; O 99: 0.03 1.14 2.47; Zn 62: -1.09 1.97 -1.74; Zn 64: -2.77 -0.72 -0.58; O 102: -2.04 0.25 -2.19; O 105: -2.81 0.28 1.22; O 81: -1.39 2.80 -0.02; O 113: 2.86 0.47 1.77; O 117: 3.22 -0.55 -1.17; O 165: -2.32 -2.54 -0.54; Zn 60: -0.47 -0.10 -3.53; Zn 59: -1.90 0.96 2.88; Zn 52: -3.18 2.10 0.53; In 6: -1.50 -3.55 1.13; In 22: 4.25 0.25 -2.92", "about_this_form": ["This form is a minimum in r²SCAN, but not in HSE06. Relaxing it in HSE06 in our DFT code led to another structure, with a move of 0.6 Å. All values here, HSE06's included, are at r²SCAN's structure."], "electrons": "one more than O²⁻, OH⁻, H⁻ and H₂ need", "spin's_spread": {"r²SCAN": 0.052, "LAK": 0.049, "HSE06": 0.045}, "atom_with_the_most_spin_in_its_sphere": {"r²SCAN": "Ga 42", "LAK": "Ga 42", "HSE06": "Ga 42"}, "nuclei,_which_are_any_H_and_the_atoms_with_the_most_spin_or_contact_density": [{"nucleus": "⁶⁹Ga of atom 42", "neighbours": "O at 1.83, 1.83 and 1.86 Å; nearest metal In at 2.78 Å", "from_the_defect_Å": 1.79, "in_the_perfect_film": "O at 1.84, 1.85, 1.87 and 1.88 Å; nearest metal Zn at 2.92 Å", "moved_from_there_Å": 0.43, "spin_in_s,_p_and_d": {"r²SCAN": "0.068 0.093 0.012", "LAK": "0.073 0.098 0.012", "HSE06": "0.072 0.099 0.014"}, "isotropic_coupling_MHz": {"r²SCAN": 1287, "LAK": 1370, "HSE06": 1343}, "principal_values_MHz": {"r²SCAN": [1222, 1225, 1412], "LAK": [1299, 1300, 1510], "HSE06": [1275, 1277, 1476]}}, {"nucleus": "¹⁷O of atom 140", "neighbours_(and_how_many_O_each_metal_has)": "Zn at 2.04 Å (5 O), In at 2.06 Å (4 O), In at 2.09 Å (6 O)", "from_the_defect_Å": 2.65, "in_the_perfect_film": "Zn at 2.04 Å (5 O), In at 2.10 Å (6 O), In at 2.12 Å (5 O), In at 2.41 Å (5 O)", "moved_from_there_Å": 0.29, "spin_in_s,_p_and_d": {"r²SCAN": "0.008 0.109 0.000", "LAK": "0.008 0.110 0.000", "HSE06": "0.008 0.107 0.000"}, "isotropic_coupling_MHz": {"r²SCAN": -64, "LAK": -69, "HSE06": -65}, "principal_values_MHz": {"r²SCAN": [-43, -44, -105], "LAK": [-49, -51, -107], "HSE06": [-44, -45, -106]}}, {"nucleus": "¹¹⁵In of atom 32", "neighbours": "O at 2.06, 2.10, 2.13 and 2.19 Å; nearest metal Ga at 2.78 Å", "from_the_defect_Å": 1.98, "in_the_perfect_film": "O at 2.10, 2.11, 2.12, 2.12 and 2.13 Å; nearest metal Zn at 2.94 Å", "moved_from_there_Å": 0.32, "spin_in_s,_p_and_d": {"r²SCAN": "0.027 0.041 0.022", "LAK": "0.028 0.047 0.020", "HSE06": "0.034 0.045 0.023"}, "isotropic_coupling_MHz": {"r²SCAN": 803, "LAK": 789, "HSE06": 906}, "principal_values_MHz": {"r²SCAN": [738, 753, 917], "LAK": [719, 732, 917], "HSE06": [834, 847, 1036]}}, {"nucleus": "¹⁷O of atom 113", "neighbours_(and_how_many_O_each_metal_has)": "Ga at 1.89 Å (4 O), In at 2.19 Å (4 O), In at 2.20 Å (6 O), In at 2.57 Å (5 O)", "from_the_defect_Å": 3.39, "in_the_perfect_film": "Ga at 1.84 Å (4 O), In at 2.07 Å (6 O), In at 2.10 Å (5 O)", "moved_from_there_Å": 0.44, "spin_in_s,_p_and_d": {"r²SCAN": "0.005 0.061 0.000", "LAK": "0.005 0.061 0.000", "HSE06": "0.006 0.061 0.000"}, "isotropic_coupling_MHz": {"r²SCAN": -45.2, "LAK": -48.0, "HSE06": -47.3}, "principal_values_MHz": {"r²SCAN": [-33.3, -33.5, -68.8], "LAK": [-36.9, -37.1, -69.9], "HSE06": [-35.2, -35.4, -71.2]}}, {"nucleus": "¹¹⁵In of atom 6", "neighbours": "O at 2.05, 2.09, 2.12, 2.32, 2.38 and 2.48 Å; nearest metal Zn at 3.13 Å", "from_the_defect_Å": 4.02, "in_the_perfect_film": "O at 2.05, 2.10, 2.16, 2.34, 2.36 and 2.41 Å; nearest metal Zn at 3.10 Å", "moved_from_there_Å": 0.11, "spin_in_s,_p_and_d": {"r²SCAN": "0.003 0.003 0.002", "LAK": "0.003 0.003 0.002", "HSE06": "0.003 0.003 0.002"}, "isotropic_coupling_MHz": {"r²SCAN": 73.8, "LAK": 66.5, "HSE06": 77.2}, "principal_values_MHz": {"r²SCAN": [68.6, 70.2, 82.6], "LAK": [61.4, 62.8, 75.3], "HSE06": [71.9, 73.1, 86.5]}}, {"nucleus": "¹¹⁵In of atom 22", "neighbours": "O at 2.05, 2.08, 2.14, 2.17 and 2.19 Å; nearest metal In at 3.36 Å", "from_the_defect_Å": 5.17, "in_the_perfect_film": "O at 2.04, 2.07, 2.14, 2.16 and 2.21 Å; nearest metal Ga at 3.35 Å", "moved_from_there_Å": 0.1, "spin_in_s,_p_and_d": {"r²SCAN": "0.002 0.002 0.001", "LAK": "0.002 0.002 0.001", "HSE06": "0.002 0.002 0.001"}, "isotropic_coupling_MHz": {"r²SCAN": 61.4, "LAK": 54.2, "HSE06": 52.7}, "principal_values_MHz": {"r²SCAN": [58.5, 59.1, 66.5], "LAK": [51.2, 51.6, 59.9], "HSE06": [50.0, 50.3, 57.9]}}], "ESR_pattern's_standard_deviation_mT": {"whole": {"r²SCAN": 98.1, "LAK": 98.7, "HSE06": 108.3}, "without_the_nucleus_that_adds_most": {"r²SCAN": 52.7, "LAK": 55.7, "HSE06": 54.7}}, "run_times": ["r²SCAN single point with spin, and hyperfine couplings, in VASP (167 atoms): 1,250 s on 16 vCPUs (Intel Xeon).", "LAK single point with spin, and hyperfine couplings, in VASP (167 atoms): 3,143 s on 16 vCPUs (Intel Xeon).", "HSE06 single point with spin, and hyperfine couplings, in VASP (167 atoms): 2,428 s on 32 vCPUs (Intel Xeon)."]}